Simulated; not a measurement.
{"formula": "SrMn2F6", "space_group": "C2/m", "property": "lattice thermal conductivity", "of": {"temperature_K": 600}, "method": {"name": "the phonons' Boltzmann equation with three-phonon, four-phonon and isotope scattering but none by spins, and wave-like tunnelling between branches, on forces from r²SCAN+U", "program": "The DFT code, phono3py 4.13 and FourPhonon 1.3, with our own scripts for the force constants", "known_error": "In our tests near 300 K, some in PBEsol, crystals that were too anharmonic for this method or had imaginary modes came out at 0.3 to 4 times the measured value."}, "notes": ["The crystal is taken as perfectly ordered, and any mixing of its elements on one kind of site, as in a solid solution, would usually lower the conductivity, and greatly if their masses differ widely.", "An element's sites are numbered in the order in which the structure lists them.", "Wavevectors q are in the reciprocal axes of the conventional cell.", "The remaining notes are on the crystal's structure and ground state.", "In our tests on five chlorides and bromides, the gap in r²SCAN with a U was up to 1.5 eV too narrow. We have tested no fluoride, whose gap may be several eV too narrow.", "r²SCAN+U can choose the wrong magnetic order, or give one to a crystal that really has none."], "caution": "Some of these results are doubtful; see the notes after them.", "values": {"conductivity_W_per_m_K": null}, "structure": {"cell": {"a": 10.799, "b": 4.085, "c": 7.48, "beta": 120.36}, "sites": [["Sr", "2a", 0, 0, 0], ["Mn", "4i", 0.1753, 0, 0.6046], ["F", "4i", 0.0174, 0, 0.6877], ["F", "4i", 0.2692, 0, 0.3973], ["F", "4i", 0.351, 0, 0.8973]], "relaxed_in": "r²SCAN+U (U = 1.7 eV on Mn)", "starting_structure": "a calculated one from the Alexandria database"}, "ground_state": {"method": "r²SCAN+U", "program": "dft", "energy_above_hull_meV_per_atom": 39, "magnetic_order": "antiferromagnetic"}, "notes_on_the_results": {"notes": ["The conductivity isn't settled, since in displacements as large as thermal motion's at 600 K the cubic forces are 33.8% of the harmonic ones, and we trust force constants of the lattice at rest only up to 30%. The fitted force constants give no imaginary phonon.", "Its phonons' widths are on average 30.6% of their frequencies, counting none as over 100%, where we trust this perturbation theory only up to 8%. Without four-phonon scattering, whose calculated rates are unsure once they are so high, the mean width would be 16.5%. The solution itself came to 0.91 W/(m K), as a mean over directions. That and the figures below may be far off, and count as no values. In our tests, crystals that were too anharmonic mostly came out at 0.4 to 0.9 times their measured conductivities, but CuI at 4 times. The force constants were fitted to the forces in 78 randomly displaced supercells, with Born charges found by perturbation theory with PBEsol+U, on the crystal as relaxed in that, with a U of 3.9 eV on Mn.", "By direction, the solution came to 0.80 W/(m K) along a, 0.97 along b and 0.82 along c, and its principal values are 0.75, 0.97 and 1.00. The lowest lies 27° from a.", "The forces are those of the antiferromagnetic state that was calculated, at 0 K. Its spins then have less symmetry than the crystal, so the fit averages the force constants over their domains, and misses the harmonic forces by 0.3%. Heat that the spins carry is left out, and so is their scattering of phonons. That scattering would lower the lattice's part, above all where the spins are disordered. In our test at 300 K, MnF₂, MnO and MnTe, and NiO and Fe₂O₃ with a U, came out at 0.7 to 1.4 times their measured conductivities, but Cr₂O₃ at 3.4 times.", "The heat capacity is 2.54 MJ/(m³ K). In displacements as large as classical thermal motion's, the cubic forces are 34% of the harmonic ones. The strongest bonds set that figure, which says little of a loosely held atom. Over all the modes, most of which carry little heat, the phonons' widths are on average 30.6% of their frequencies, and would be 16.5% without four-phonon scattering. Four-phonon collisions make 46% of the scattering of those that carry the heat.", "Half of the heat is carried by phonons below 52 cm⁻¹, and nine tenths below 266, in a spectrum that reaches 473. Half is carried by free paths of over 1.4 nm, in modes that hold 0.89% of the heat capacity. Half is carried by phonons that are faster than 2.4 km/s, and half by those that live longer than 0.53 ps. These medians follow whichever modes still carry the heat, so more scattering can raise them.", "By frequency, in steps of 50 cm⁻¹ from zero, the shares of the heat are 49, 13, 11, 9, 7, 4 and 3%, with 5% above 350. By branch, counted from the lowest at each wavevector, the first 6 carry 16, 33, 10, 2, 3 and 4%, and the other 21 together 33%.", "These are the 8 modes with the largest shares of the heat on this mesh of 1,050 wavevectors, each with its number of equivalent wavevectors, its frequency, speed and lifetime, and their joint share: branch 2 at q = (0, 1/15, 0), ×2, 15 cm⁻¹, 2.7 km/s, 28 ps, 4.8%; branch 2 at q = (1/5, 0, 0), ×2, 15 cm⁻¹, 2.6 km/s, 17 ps, 3.7%; branch 1 at q = (0, 0, 1/7), ×2, 20 cm⁻¹, 2.7 km/s, 14 ps, 3.3%; branch 2 at q = (1/5, 1/15, 0), ×4, 25 cm⁻¹, 2.8 km/s, 5.6 ps, 2.2%; branch 2 at q = (1/5, 0, −1/7), ×2, 18 cm⁻¹, 3.0 km/s, 7.9 ps, 2.2%; branch 2 at q = (1/5, 1/15, −1/7), ×4, 28 cm⁻¹, 3.5 km/s, 3.4 ps, 2.1%; branch 3 at q = (0, 1/15, 0), ×2, 29 cm⁻¹, 5.1 km/s, 2.6 ps, 1.6%; branch 3 at q = (1/5, 0, 0), ×2, 35 cm⁻¹, 4.7 km/s, 1.9 ps, 1.3%. The modes nearest Γ also stand for the longer waves that the mesh misses, so their shares, and those of the lowest frequencies, depend on the mesh. The four-phonon rates are sampled at random, so the lifetime and share of a mode that is scattered mostly that way can be far off.", "It would be 48% higher without four-phonon scattering, the same with one isotope of each element, and the same by relaxation times. Tunnelling between modes gives 62% of it, or 0.56 W/(m K), which is left out of the shares of the heat above. Our own correction for the longest sound waves, which phono3py's mesh samples poorly, gives 5% of the conductivity. In grains of 100 nm, whose walls scatter every phonon, it is 0.87 W/(m K), or 96% as much. That includes 0.56 W/(m K) of tunnelling, which was calculated again with the walls' scattering added to the modes' widths. Of the heat in those grains, tunnelling aside, half is carried below 60 cm⁻¹ and nine tenths below 275, and the lowest three branches carry 55%. With tunnelling, the conductivity within such a grain is 0.78 W/(m K) along a, 0.93 along b and 0.80 along c. Tunnelling isn't calculated again for the mean values without four-phonon scattering and with one isotope of each element, but is held at 0.56 W/(m K).", "By the fitted force constants, the lowest optical mode at Γ is 66 cm⁻¹, with 55% of its kinetic energy on F (27% on F2 and 24% on F3) and 36% on Sr; and the lowest mode of the waves that double the cell, at q = (1, 0, 1/2), is 15 cm⁻¹, moving the atoms mostly along b, with 35% of its kinetic energy on Mn, 34% on F (13% on F3 and 11% on F2) and 31% on Sr. Under 40 cm⁻¹ the fit can be off by tens of cm⁻¹, and can hide a weak instability. A mode can be low because its atoms are heavy, so these shares needn't show which atom is held most loosely.", "At 600 K its phonons are strongly damped. Heat then also shifts their frequencies, which is left out, and can change the value by a third or more.", "A separate calculation of its harmonic spectrum, by frozen waves, found no imaginary mode at its own wavevectors."]}, "run_times": {"this_property": ["Drawing of randomly displaced supercells: 2 s on 4 vCPUs (AMD EPYC).", "r²SCAN+U single point, 82 runs (spin-polarised): from 6 s (54 atoms, 3 k-points) to 88 s (72 atoms, 2×2×2 k-mesh) on 16 vCPUs, summing to 35 min.", "PBEsol+U single point (18 atoms, 36 k-points, spin-polarised): 16 s on 4 vCPUs (Intel Xeon).", "PBEsol+U single point (18 atoms, 144 k-points, spin-polarised): 9 s on 16 vCPUs (AMD EPYC).", "PBEsol+U relaxation (18 atoms, 36 k-points, spin-polarised, 4 steps): 10 s on 16 vCPUs (Intel Xeon).", "PBEsol+U single point with band energies, 2 runs (18 atoms, 144 k-points, spin-polarised): 20 s (bands at 29 k-points) and 31 s (bands at 149 k-points) on 16 vCPUs (Intel Xeon).", "PBEsol+U DFPT permittivity and Born charges with their ground state (18 atoms, 36 k-points, further k-points of its own for the field's response, spin-polarised): 45 s on 16 vCPUs (Intel Xeon).", "phono3py and FourPhonon, phonon Boltzmann transport with three-phonon scattering and randomly sampled four-phonon processes, after a fit of force constants to given forces (9 atoms, 1,050 three-phonon q-points): 8.7 min on 16 vCPUs (AMD EPYC).", "Together these used 12 vCPU-hours."]}}